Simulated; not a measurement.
{"formula": "Bi6CrO12", "space_group": "R-3", "property": "relaxed structure and formation energy", "method": {"name": "r²SCAN", "program": "dft", "known_error": "On oxides and halides in our tests, it missed measured formation enthalpies by 0.07 eV per atom and volumes by 1% on average. Its competing phases and elements may have used any of our builds. Put on one zero, their energies agreed within 0.13 meV per atom in nine of ten, but about one magnetic run in fifty ended in another state."}, "notes": ["A learned potential took the relaxation's first steps, and DFT finished it. No distortion of lower symmetry was looked for, except any that an order of spins or orbitals brings, so the crystal may be unstable against one.", "The values with spin–orbit coupling rest on a further run, with no atom moved. All the others leave it out. In our tests on four compounds of Pb, formation energies lay 0.12 eV per atom below measured enthalpies on average without the coupling, and 0.03 below with it.", "The hull is built from a list of measured and predicted phases of these elements, in the same method. Most of those were relaxed by a learned potential and then loosely by DFT, which in a few left the potential's cell as it was.", "In our tests the cohesive energies of 22 transition metals missed by 0.4 eV per atom on average, and a compound carries its elements' errors in proportion.", "Without spin–orbit coupling, which lowers free atoms of Tl, Pb, Bi and Po, the cohesive energy is too high.", "A label such as O1 counts that element's sites, in the structure's order.", "Our list of phases has no other structure of this formula, so none was compared."], "caution": "Some of these results are doubtful; see the notes after them.", "values": {"formation_energy_eV_per_atom": -1.315, "energy_above_hull_meV_per_atom": 141, "cohesive_energy_eV_per_atom": 4.01, "band_gap_eV": 0.53, "gap_is_direct": false, "least_direct_gap_eV": 0.85, "density_g_per_cm3": 8.92, "volume_Å3_per_atom": 14.67, "magnetic_order": "none", "formation_energy_with_spin_orbit_eV_per_atom": -1.168, "band_gap_with_spin_orbit_eV": 0.49, "least_direct_gap_with_spin_orbit_eV": 0.83, "dimensions_of_bonding": 3, "is_polar": false, "nearest_neighbours_Å": {"Cr–O": 1.86, "Bi–O": 2.17}, "neighbours": {"Bi": "7 O (3 at 2.17 to 2.21 and 4 at 2.56 to 2.83 Å)", "Cr": "6 O at 1.86 Å [CrO₆ octahedron]", "O1": "4 Bi (2 at 2.17 to 2.18 and 2 at 2.56 to 2.59 Å, the nearest two 131° apart)", "O2": "1 Cr at 1.86 Å and 3 Bi (1 at 2.21, 1 at 2.77 and 1 at 2.83 Å)"}, "shortest_distances_of_other_pairs_Å": {"Bi–Bi": 3.76, "Bi–Cr": 3.81}, "lowest_mixture_of_other_formulas": [{"formula": "Bi8CrO15", "space_group": "P2_1/m", "share_of_atoms": 0.758, "formation_energy_eV_per_atom": -1.422}, {"formula": "Bi6Cr2O15", "space_group": "Ccc2", "share_of_atoms": 0.242, "formation_energy_eV_per_atom": -1.559, "structure_is_from": "the Materials Project"}], "energy_above_that_mixture_meV_per_atom": 141}, "structure": {"cell": {"a": 10.224, "c": 9.238}, "sites": [["Bi", "18f", 0.05, 0.244, 0.6621], ["Cr", "3a", 0, 0, 0], ["O", "18f", 0.0412, 0.2043, 0.3882], ["O", "18f", 0.0413, 0.1669, 0.8878]], "relaxed_in": "r²SCAN", "before_relaxation": {"source": "a calculated one from the Alexandria database", "space_group": "R-3", "cell": {"a": 10.118, "c": 9.519}, "sites": [["Bi", "18f", 0.0526, 0.2581, 0.6611], ["Cr", "3a", 0, 0, 0], ["O", "18f", 0.04, 0.2159, 0.3925], ["O", "18f", 0.0473, 0.1891, 0.8908]]}}, "notes_on_the_results": {"notes": ["With a gap as narrow as this crystal's, r²SCAN can put the wrong valley lowest, as it does in Ge.", "In a separate calculation of its elastic constants at 0 K, a strain lowered the structure's energy, so it came out mechanically unstable. These values are for it undistorted.", "Through its 7 O, Bi shares edges with 8 Bi and 1 Cr, and corners with 2 Bi and 1 Cr. Through its 6 O, Cr shares edges with 6 Bi, and corners with 6 Bi.", "The formation energy is relative to rhombohedral Bi, antiferromagnetic bcc Cr and O₂ molecules.", "No lower state came from starting with parallel spins.", "The band gap is indirect, from the zone-boundary point k = (0, 1, 0.5) to the zone-boundary point k = (0.5, 0, 0.5). The least direct gap lies at the zone-boundary point k = (0.5, 0, 0.5). Here k is in the reciprocal axes of the conventional cell.", "Spin–orbit coupling changes the gap by at most a third, and on average narrows the direct gaps by under a third of the least one, so the bands are taken not to be inverted by it.", "At its size, the gap in r²SCAN is typically 20 to 40% too narrow, by our tests, and can be under half the real one."]}, "run_times": {"relaxation_and_ground_state": ["The learned potential PET-OMat, first guess at the structure, which DFT may not use (19 atoms): 9 s on 4 vCPUs (AMD EPYC).", "r²SCAN single point, 3 runs (19 atoms): from 10 s (54 k-points) to 25 s (54 k-points, spin-polarised) on 4 vCPUs (AMD EPYC), summing to 46 s.", "r²SCAN single point, 2 runs (19 atoms): 9 s (80 k-points, spin-polarised, light settings) and 10 s (160 k-points) on 16 vCPUs (AMD EPYC).", "r²SCAN relaxation, 4 runs (19 atoms): from 11 s (80 k-points, 6 steps) to 44 s (160 k-points, spin-polarised, 9 steps) on 16 vCPUs (AMD EPYC), summing to 1.8 min.", "r²SCAN single point with band energies (19 atoms, 100 k-points, bands at 90 k-points): 16 s on 16 vCPUs (AMD EPYC).", "r²SCAN single point with band energies (19 atoms, 100 k-points, bands at 12 k-points): 16 s on 4 vCPUs (AMD EPYC).", "r²SCAN+SOC single point with band energies, 2 runs (19 atoms, 54 k-points): 13 s (bands at 9 k-points) and 17 s (with a search for the band edges over many further k-points) on 16 vCPUs (AMD EPYC).", "Together these used 50 vCPU-minutes."]}}